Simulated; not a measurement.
{"formula": "C7H4OCl2", "space_group": "P2_1", "property": "effective masses", "method": {"name": "r²SCAN+rVV10 without spin–orbit coupling or phonons, as the bare bands' conductivity masses, averaged over each edge's carriers at 300 K", "program": "The DFT code and BoltzTraP2 26.3.1"}, "notes": ["A carrier's mass is the harmonic mean over directions.", "The distance to the next band is the least at one k-point, among the states within 0.1 eV of the edge.", "Coordinates of k are in the reciprocal axes of the conventional cell.", "The remaining notes are on the crystal's structure and ground state.", "In a crystal of molecules, the gap in r²SCAN+rVV10 was typically 35 to 45% narrower than by G₀W₀ in our tests."], "structure": {"cell": {"a": 3.729, "b": 14.838, "c": 6.103, "beta": 92.79}, "sites": [["C", "2a", 0.0373, 0, 0.3896], ["C", "2a", 0.1154, 0.8383, 0.2999], ["C", "2a", 0.1552, 0.9289, 0.2431], ["C", "2a", 0.2208, 0.7715, 0.1587], ["C", "2a", 0.3012, 0.9523, 0.0448], ["C", "2a", 0.363, 0.7958, 0.9583], ["C", "2a", 0.4032, 0.8858, 0.9015], ["H", "2a", 0.0001, 0.8207, 0.4538], ["H", "2a", 0.0946, 0.0697, 0.336], ["H", "2a", 0.3318, 0.0228, 1.0012], ["H", "2a", 0.5193, 0.903, 0.7479], ["O", "2a", 0.1175, 0.4865, 0.4425], ["Cl", "2a", 0.1752, 0.66, 0.2313], ["Cl", "2a", 0.4925, 0.7145, 0.7767]], "relaxed_in": "r²SCAN+rVV10", "starting_structure": "a measured one from the Crystallography Open Database"}, "values": {"electron_mass_mₑ": 3.4, "electron_masses_by_direction_mₑ": {"normal to the bc plane": 2.1, "along c": 2.8, "along b": 18}, "electron_density_of_states_mass_mₑ": 3.7, "effective_density_of_conduction_states_at_300_K_per_cm3": 1.8e+20, "conduction_bottom_at": "zone-boundary point k = (0, 0, 0.5)", "distance_to_the_next_conduction_band_eV": 0.0, "hole_mass_mₑ": 3.2, "hole_masses_by_direction_mₑ": {"along a": 1.4, "along b": 5.6, "normal to the ab plane": 30}, "hole_density_of_states_mass_mₑ": 4.4, "effective_density_of_valence_states_at_300_K_per_cm3": 2.3e+20, "valence_top_at": "Γ", "distance_to_the_next_valence_band_eV": 0.0}, "ground_state": {"method": "r²SCAN+rVV10", "program": "dft", "energy_above_hull_meV_per_atom": 280, "magnetic_order": "none"}, "notes_on_the_results": {"on_the_method": {"known_error": "We have no test on crystals of molecules or on bands as narrow as its electrons' and holes', whose masses depend strongly on the functional, and whose real carriers often hop as small polarons."}}, "run_times": {"this_property": ["r²SCAN+rVV10 single point with band energies, 5 runs (28 atoms, 30 k-points): from 13 s (bands at 62 k-points) to 33 s (bands at 320 k-points) on 16 vCPUs (AMD EPYC), summing to 2.2 min.", "BoltzTraP2, band interpolation and Boltzmann transport (28 atoms, 6 bands, 530 irreducible k-points): 6 s on 4 vCPUs (AMD EPYC).", "Together these used 36 vCPU-minutes."]}}